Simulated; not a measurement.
{"formula": "SmRh6Ge4", "space_group": "P-6m2", "property": "orbital make-up of the electronic states", "method": {"name": "r²SCAN, with Löwdin's projections of the states", "program": "our DFT code", "known_error": "In our tests on 61 crystals, our DFT code and VASP agreed within 0.05 eV on a centre and 1 point on a share nine times in ten, but another choice of orbitals often changes a share by 10 to 60% of itself, and typically moves a centre by 0.1 eV, or by 0.3 for an early metal's d and 0.7 for a metal's p."}, "notes": ["Our DFT code projects the states on free atoms' orbitals, made orthogonal by Löwdin's method, and our own script averages over energy, so counts and shares are approximate.", "A shell's centre is the mean energy of the middle 80% of its filled states, over all its element's atoms, and its marks are the means around their 10% and 90% points. Its count includes its share of the bonds, so a formally empty shell has one too.", "Energies are from the Fermi level, and states are counted down to −12 eV, or −17 for Sm 5d, Ge 4s and Ge 4p. A shell may have gaps between its marks, so its centre is a mean and needn't be a level. Weight in a distant band can pull a mark far out, and the centre too.", "Densities of states are of both spins, and are converged to about 5%, except beside narrow peaks and in dips. Those at the Fermi level are averaged over about 0.1 eV, so beside a steep edge they take in its tail.", "The rest of the states lies in shells that aren't named, such as most elements' outer s, or in no orbital, as between the atoms. Most metals' empty p shells aren't projected on, so their neighbours' counts and shares take in part of that weight.", "The d shell of Sm is wide enough to take in part of the neighbours' states, so its weight in the filled states and at the Fermi level can be too high.", "The remaining notes are on the crystal's structure and ground state.", "Sm is calculated as trivalent, with its 4f electrons held in the core, so their moment and levels are left out. Its PAW file is pslibrary's, regenerated with an added f projector that was set by agreement with VASP."], "values": {"filled_shells": {"Sm 5d": {"electrons_per_atom": 2.1, "centre_eV": -2.9, "lower_mark_eV": -7.5, "upper_mark_eV": -0.7}, "Rh 4d": {"electrons_per_atom": 8.4, "centre_eV": -2.67, "lower_mark_eV": -5.0, "upper_mark_eV": -1.0}, "Ge 4s": {"electrons_per_atom": 1.3, "centre_eV": -9.47, "lower_mark_eV": -11.1, "upper_mark_eV": -4.5}, "Ge 4p": {"electrons_per_atom": 2.7, "centre_eV": -4.08, "lower_mark_eV": -6.3, "upper_mark_eV": -1.3}}, "states_at_the_fermi_level_per_eV_per_atom": 0.35, "mean_states_per_eV_per_atom_in_ranges_from_the_fermi_level": {"−1.5 to 0 eV": 0.89, "−0.3 to 0 eV": 0.43, "0 to 0.3 eV": 0.32, "0 to 1.5 eV": 0.37}, "shares_at_the_fermi_level_percent": {"Rh 4d": 67, "Ge 4p": 14, "Sm 5d": 9, "Ge 4s": 5, "the rest": 5}, "states_at_the_fermi_level_per_eV_per_atom_of_its_element": {"Sm 5d": 0.33, "Rh 4d": 0.43, "Ge 4s": 0.046, "Ge 4p": 0.14}}, "structure": {"cell": {"a": 7.154, "c": 3.841}, "sites": [["Sm", "1a", 0, 0, 0], ["Rh", "3j", 0.5332, 0.4668, 0], ["Rh", "3k", 0.1999, 0.8001, 0.5], ["Ge", "1c", "1/3", "2/3", 0], ["Ge", "3k", 0.8022, 0.1978, 0.5]], "relaxed_in": "r²SCAN", "starting_structure": "a calculated one from the Materials Project"}, "ground_state": {"method": "r²SCAN", "program": "our DFT code", "energy_above_hull_meV_per_atom": 0, "magnetic_order_without_4f_moments": "none"}, "notes_on_the_results": {"notes": ["Within 1.5 eV of the Fermi level the density of states, per eV and atom and averaged over about 0.1 eV, is highest (1.67) at −1.35 eV. It stays above half of that from −2.38 to −0.93 eV, which reaches beyond those 1.5 eV. Within 1.5 eV of the Fermi level it is lowest (0.26) at +1.35 eV."]}, "run_times": {"this_property": ["Our DFT code, r²SCAN single point with density of states (11 atoms, 324 k-points, 2,057-point k-mesh for the density of states): 32 s on 16 vCPUs (AMD EPYC)."]}}